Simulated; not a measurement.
{"formula": "YAu4Ge2", "space_group": "Cmmm", "property": "Mössbauer parameters", "of": {"nucleus": "197Au"}, "method": {"name": "r²SCAN", "program": "dft", "known_error": "Those of linear gold(I) were 11 to 38% too small, and those of square-planar gold(III) up to 1.9 mm/s off, most of all where the measured one is near zero."}, "notes": ["Spin–orbit coupling is left out, which can move the gradients at and beside Au. In our tests it moved some heavy elements' by next to nothing, and Bi's in Bi₂Se₃ by over half."], "caution": "Some of these results are doubtful; see the notes after them.", "values": {"sites": {"Au1": {"isomer_shift_mm_per_s": null, "quadrupole_splitting_mm_per_s": 0.54, "Vzz_1e21_V_per_m2": 5.06, "asymmetry": 0.2, "Vzz_axis": "along a"}, "Au2": {"isomer_shift_mm_per_s": null, "quadrupole_splitting_mm_per_s": -0.49, "Vzz_1e21_V_per_m2": -4.5, "asymmetry": 0.43, "Vzz_axis": "along a"}}}, "structure": {"cell": {"a": 4.434, "b": 13.871, "c": 4.385}, "sites": [["Y", "2a", 0, 0, 0], ["Au", "4i", 0, 0.3205, 0], ["Au", "4j", 0, 0.1738, 0.5], ["Ge", "4j", 0, 0.413, 0.5]], "relaxed_in": "r²SCAN", "starting_structure": "a guess, made by putting other elements into a structure that a learned potential had relaxed, and scaling its cell"}, "ground_state": {"method": "r²SCAN", "program": "dft", "energy_above_hull_meV_per_atom": 85, "magnetic_order": "none"}, "notes_on_the_results": {"notes": ["The parameters are for atoms at rest. Velocities are for the γ ray of 77.3 keV. The splitting has the sign of eQVzz, for the ground level's tabulated quadrupole moment Q of +547 mb (Stone, IAEA, INDC(NDS)-0833, 2021). A site's number counts its element's sites in the structure's order.", "At Au1 the isomer shift comes out as +1.26 mm/s.", "At Au2 the isomer shift comes out as +1.28 mm/s.", "At Au2, a coarser mesh of k-points changes the quadrupole splitting by 0.02 mm/s.", "By Löwdin's projections in the DFT code, Au1's d orbitals hold 9.68 electrons, and dxy + dx²−y² − (dxz + dyz)/2 − dz² is −0.08, with z along the axis of Vzz; Au2's d orbitals hold 9.67 electrons, and dxy + dx²−y² − (dxz + dyz)/2 − dz² is +0.06, with z along the axis of Vzz. These counts move charge from anions to cations, so they compare only between sites with like neighbours, and to about 0.03 electron. A positive imbalance makes Vzz more positive, but uneven p orbitals, which aren't counted, often outweigh it.", "The isomer shift is against a source in Pt, from the density at the nucleus by a straight line that is fitted to the measured shifts of 12 sites. It misses those by nearly a fifth of their range, so the shift isn't given as a value.", "The remaining notes are on the crystal's structure and ground state.", "The crystal's relaxation moved far from the starting structure."]}, "run_times": {"this_property": ["r²SCAN single point with electric field gradients (7 atoms, 2,940 k-points): 3.0 min on 4 vCPUs (Intel Xeon).", "r²SCAN single point with electric field gradients on a coarser k-mesh as a check (7 atoms, 1,350 k-points): 85 s on 4 vCPUs (Intel Xeon).", "r²SCAN single point (7 atoms, 672 k-points): 32 s on 4 vCPUs (AMD EPYC).", "Together these used 20 vCPU-minutes."]}}